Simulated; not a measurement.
{"formula": "Ni2VSn", "space_group": "Fm-3m", "property": "relaxed structure and ground state", "method": {"name": "vdW-DF-cx", "program": "VASP 6.6.1", "in_general": "The crystal is relaxed with density functional theory in VASP, a plane-wave PAW code, using vdW-DF-cx, a nonlocal van der Waals functional, with spin. DFT starts from a learned potential's guess (PET-MAD or PET-OMat) where that lies near the starting structure, and from the starting structure too where the guess goes far. A few collinear magnetic orders are tried wherever a moment survives, and the relaxation keeps the starting symmetry unless such an order lowers it. All this is at 0 K, for perfectly ordered crystals, without zero-point energy, spin–orbit coupling or a Hubbard U. VASP gives the energies, forces and stresses, and our own optimiser moves the atoms and the cell, with the stress corrected for the finite cutoff.", "caveats": ["This functional's exchange is a GGA's, which makes a magnetic insulator's gap far too narrow, or closes it. In our test rev-vdW-DF2 gave NiCl₂ 1.0 eV, where HSE06 gave 4.2."]}, "notes": ["This functional's exchange is a GGA's, which makes a magnetic insulator's gap far too narrow, or closes it. In our test rev-vdW-DF2 gave NiCl₂ 1.0 eV, where HSE06 gave 4.2."], "caution": "Some of these results are doubtful; see the notes after them.", "values": {"volume_Å3_per_atom": 13.37, "density_g_per_cm3": 8.91, "formation_energy_eV_per_atom": -0.145, "band_gap_eV": 0.0, "magnetic_order": "antiferromagnetic", "net_spin_moment_μB_per_formula_unit": 0.0, "largest_atomic_spin_moment_μB": 0.95}, "structure": {"cell": {"a": 5.981}, "sites": [["Ni", "8c", 0.25, 0.25, 0.25], ["V", "4a", 0, 0, 0], ["Sn", "4b", 0.5, 0.5, 0.5]], "relaxed_in": "vdW-DF-cx", "starting_structure": "a measured one from the Crystallography Open Database", "before_relaxation": {"space_group": "Fm-3m", "cell": {"a": 6.035}, "sites": [["Ni", "8c", 0.25, 0.25, 0.25], ["V", "4a", 0, 0, 0], ["Sn", "4b", 0.5, 0.5, 0.5]]}}, "measured": ["Measured at an unlisted temperature: a = 6.035 Å (Dopovidi Akademii Nauk Ukrains'koi RSR, page 1606, 1963; COD 1522212). The relaxed volume is 2.7% smaller."], "notes_on_the_results": {"notes": ["Relaxed Ni₂VSn: space group Fm-3m, 4 atoms in the primitive cell, 13.37 Å³ per atom, 8.91 g/cm³", "Neighbours: Ni has 4 V at 2.59 Å, 4 Sn at 2.59 Å and 6 Ni at 2.99 Å. V has 8 Ni at 2.59 Å and 6 Sn at 2.99 Å. Sn has 8 Ni at 2.59 Å and 6 V at 2.99 Å.", "Formation energy: −0.145 eV per atom, from ferromagnetic fcc Ni (space group Fm-3m), bcc V (space group Im-3m) and white Sn (space group I4_1/amd; vdW-DF-cx puts this form 56 meV per atom lower than grey Sn).", "Magnetism: antiferromagnetic, with no net moment. Spins are opposed in half of the V–V pairs at 4.23 Å and in all at 5.98 Å. The spins form alternating (111) layers, 3.5 Å apart. The moments within atomic spheres, whose radii are about 0.4 of each atom's shortest bond and so grow with it, are Ni ±0.04, V ±0.95 μB.", "This is the lowest state found from eight collinear starts. On the structure relaxed from parallel spins, rougher runs with fewer k-points give the states these energies in meV per V, by the share of V–V pairs that are opposed: this order (half at 4.23 Å), −12.3; no moments, 0; 2/3 at 4.23 Å (0.6 μB on V), +0.7; parallel (0.6 μB on V), +7.9. With each relaxed and with the full k-points, this state lies 15.4 meV per V below the state without moments.", "This order shifts atoms by up to 0.02 Å, which is averaged out in the structure above.", "Band gap (vdW-DF-cx): none, so it is a metal. The density of states at the Fermi level, averaged over about 0.1 eV, is 1.15 per eV per atom."]}, "run_times": {"this_calculation": ["VASP, vdW-DF-cx single point, 11 runs: from 18 s (4 atoms, 432 k-points, light settings) to 7.6 min (8 atoms, 1,372 k-points, spin-polarised) on 16 vCPUs, summing to 20 min.", "The learned potential PET-OMat, finite-difference Hessian to precondition DFT's relaxation, 6 runs: from 7 s to 9 s (both of those: 4 atoms) on 4 vCPUs, summing to 48 s.", "VASP, vdW-DF-cx relaxation, 7 runs: from 3.0 min (4 atoms, 13×13×13 k-mesh, 3 steps) to 14 min (8 atoms, 196 k-points, spin-polarised, 3 steps) on 16 vCPUs (Intel Xeon), summing to 43 min.", "VASP, vdW-DF-cx single point with band energies (8 atoms, 1,372 k-points, bands at 150 k-points, spin-polarised): 25 min on 16 vCPUs (Intel Xeon).", "Together these used 23 vCPU-hours."]}}